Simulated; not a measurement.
{"step": "SiH3OC(CH3)(CHC(CH3)(O))* → acac* + SiH3*", "abbreviations": {"acac": "acetylacetonate, C5H7O2"}, "face": "NiSi(111)", "about": "Part of a network of reactions for the thermal atomic layer deposition of NiSi on itself. The slab was cut from the crystal at rev-vdW-DF2's lattice (a = 5.156, b = 3.364, c = 5.600 Å), and is 8.2 Å thick, with its lowest 57% of atoms held and Ni and Si outermost. In rev-vdW-DF2 it had the lowest surface energy, by only 1 to 3%, of 39 endings of 9 low-index faces that aren't polar, each in its smallest cell, at chemical potentials midway between those of the film's equilibria with its two neighbouring solids. In rev-vdW-DF2's tests of this slab with Cl, CO and an adatom, a finer k-mesh than the energies' moved an energy of adsorption by up to 0.01 eV (0.8%), a wider cell (where the site was the same) by 0.009 eV (0.7%), and more held layers by 0.03 eV (2.3%), where the percentages are of those energies' mean size.", "method": "Plane-wave PAW DFT in our DFT code. rev-vdW-DF2 made the structures and vibrations, from starts that learned potentials proposed, and r²SCAN+rVV10, optB88-vdW and RPBE are single points on those structures. optB88-vdW is close kin to rev-vdW-DF2, so their agreement shows little, and RPBE has no dispersion, so it binds large fragments too weakly. A star marks what is adsorbed. Each fragment is alone in its cell on a clean face, where a film that grows is crowded and rough. Energies are electronic, with no zero-point energy unless they say so. The slab is Ni42Si48, with its lowest 51 atoms held, in a cell of 1.16 nm² by 25 Å, with a dipole correction. Its k-mesh is 2×2 shifted for structures and 3×3 shifted for energies, which are extrapolated from a Gaussian smearing of 0.2 eV. Each energy had a search for lower electronic states. rev-vdW-DF2's also tested for a magnet, and the other methods have spin only where it found one. Wavenumbers are with the slab held still, so by the reduced mass the stretch of a bond to one of its atoms is too low, by up to about half where that atom is much the lighter. Reactants and products are each at their lowest found, and apart, from runs that aren't among those timed here. For a metal complex that any cycle doses, a whole silane, H2, O2, O3 and N2O, that is only among the forms in which it lands from the gas. Free molecules and solids were relaxed in rev-vdW-DF2 too, in cells and meshes of their own, and each method has one cutoff for them and the slab. Atoms count as bonded within 1.22 times the sum of their covalent radii plus 0.1 Å, and hollows of different stacking aren't told apart.", "search": "The learned potential PET-MAD began 18 scans and 40 guesses with the bonds half made, and refined the lowest, which it also tried at 24 other places. Another learned potential climbed from 32 copies of the lowest tops. DFT tried 3 of the lowest paths, and a lower one may exist. Moves between sites and conformers are taken to be faster than the step. One calculator jumped between all these structures, which is the likely cause of any warning on its trajectory's energy.", "known_errors": ["Against 15 barriers of small molecules on Ru, Rh, Ir and NiAl, derived from measurements (three are those of functionals that match molecular beams, one of them RPBE), the mean absolute error was 0.41 eV (46% of the mean size) in rev-vdW-DF2, 0.50 (55%) in r²SCAN+rVV10, 0.35 (39%) in optB88-vdW and 0.16 (18%) in RPBE. On average rev-vdW-DF2 put the 7 from the gas 0.56 eV (77%) too low, the 5 splittings on the surface 0.29 eV (31%) too low and the 3 recombinations 0.28 eV (22%) too high. In rev-vdW-DF2, 29 differences between them of over 0.2 eV (0.87 on average) were 58% off, and 86% had the right sign. So rev-vdW-DF2 missed our pass mark (0.2 eV and 25%, with differences under 50% off and 85% right in sign). RPBE met it. Trends between faces are barely tested. No measured case had a halogen, a precursor or a large ligand, or was on Mo or a silicide.", "A random 162 steps were searched again on PET-MAD alone, about three times as hard and from another seed. In rev-vdW-DF2 its top was over 0.1 eV lower (about 14% of a typical barrier) in 24, and that much higher in 11. Only 10 of the lower ones were converged saddles that lead to the products, and those were at most 0.5 eV lower.", "As a test of the program alone, VASP made r²SCAN+rVV10 single points on the same structures for 1099 steps of smaller fragments without spin. Its barriers differed from our DFT code's by a mean 0.004 eV (0.6% of their mean size), and by at most 0.03."], "outcome": "The top is a saddle that was converged on DFT's forces, with a negative curvature along its mode. DFT relaxations from its two sides gave the structures before and after it. Those could stop at 0.05 eV/Å, so either may be a shelf and no true minimum.", "top_above_the_reactants_eV": {"rev-vdW-DF2": 0.32, "r²SCAN+rVV10": 0.25, "optB88-vdW": 0.45, "RPBE": 0.44, "range": "0.20 eV, 55% of their mean size (0.20 eV without RPBE)"}, "top_above_the_free_molecule_eV": {"rev-vdW-DF2": -1.81, "r²SCAN+rVV10": -2.13, "optB88-vdW": -1.8, "RPBE": 0.09, "range": "2.22 eV, 152% of their mean size (0.33 eV without RPBE)", "signs": "differ, but only by RPBE's"}, "reaction_energy_eV": {"rev-vdW-DF2": -0.83, "r²SCAN+rVV10": -1.0, "optB88-vdW": -0.74, "RPBE": -1.02, "range": "0.28 eV, 31% of their mean size (0.26 eV without RPBE)", "signs": "agree"}, "rates": {"about": "By transition-state theory, at kT/h over the highest in free energy of the top and the two sides, with no tunnelling, diffusion or count of equivalent paths. Where two fragments meet, a constant is per site, and is to be multiplied by both coverages. The adsorbate's atoms vibrate harmonically on a rigid slab, with imaginary modes and those under 50 cm⁻¹ raised to that, which understates the entropy of what is loosely bound.", "°C": [200, 300, 400], "forward": {"rev-vdW-DF2_zero_point_change_to_the_top_eV": -0.06, "rev-vdW-DF2_prefactor_over_the_top_at_300_°C_per_s": "1.1e+12", "log10_rate_constant_per_s": {"rev-vdW-DF2": [9.3, 9.8, 10.1], "r²SCAN+rVV10": [10.0, 10.4, 10.7], "optB88-vdW": [7.9, 8.6, 9.1], "RPBE": [8.0, 8.7, 9.2], "range": [2.1, 1.8, 1.6], "range_without_RPBE": [2.1, 1.8, 1.6]}}, "backward": {"rev-vdW-DF2_zero_point_change_to_the_top_eV": -0.03, "rev-vdW-DF2_prefactor_over_the_top_at_300_°C_per_s": "1.0e+12", "log10_rate_constant_per_s": {"rev-vdW-DF2": [0.1, 2.2, 3.7], "r²SCAN+rVV10": [-1.0, 1.3, 2.9], "optB88-vdW": [-0.4, 1.8, 3.3], "RPBE": [-3.2, -0.6, 1.3], "range": [3.3, 2.8, 2.4], "range_without_RPBE": [1.1, 0.9, 0.8]}}, "from_the_gas": {"about": "Of an ideal gas that is trapped at every collision, and then either leaves or takes this step, on 15 sites a nm².", "collisions_per_site_and_s_at_10_Pa": [7100.0, 6400.0, 5900.0], "log10_chance_per_collision": {"rev-vdW-DF2": [0.0, 0.0, 0.0], "r²SCAN+rVV10": [0.0, 0.0, 0.0], "optB88-vdW": [0.0, 0.0, 0.0], "RPBE": [-7.9, -7.7, -7.6], "range": [7.9, 7.7, 7.6], "range_without_RPBE": [0.0, 0.0, 0.0]}}}, "in_rev-vdW-DF2": {"apart": {"SiH3OC(CH3)(CHC(CH3)(O))*": "O to 1 Si (×2); C to 1 Si", "acac*": "O to 1 Si (×2); C to 1 Si", "SiH3*": "Si to 1 Si"}, "along_the_path": {"before": {"eV_against_the_top_on_the_structures_mesh": -0.3, "parting_O14–Si15_Å": 1.82, "bonded": "O to 1 Si (×2); C to 1 Si; Si to 1 Ni and 1 Si; H to 1 Ni"}, "top": {"eV_against_the_top_on_the_structures_mesh": 0.0, "parting_O14–Si15_Å": 2.18, "bonded": "O to 1 Si (×2); C to 1 Si (×2); Si to 1 Ni and 1 Si"}, "after": {"eV_against_the_top_on_the_structures_mesh": -0.78, "parting_O14–Si15_Å": 3.23, "bonded": "O to 1 Si (×2); C to 1 Si (×2); Si to 1 Ni"}}, "at_the_top": {"bonds_to_the_slab_Å": {"O6–Si(s)": [1.73], "C7–Si(s)": [2.29], "C9–Si(s)": [1.97], "O14–Si(s)": [1.75], "Si15–Ni(s)": [2.31], "Si15–Si(s)": [2.72]}, "own_bonds_Å": {"C1–C5": 1.49, "C5–O6": 1.33, "C5–C7": 1.4, "C7–C9": 1.52, "C9–C10": 1.53, "C9–O14": 1.47, "O14–Si15": 2.18, "Si15–H16": 1.49, "Si15–H17": 1.49, "Si15–H18": 1.55}, "bader_charge_e": -1.91, "bader_charges_e": {"C1": 0.03, "C5": 0.6, "O6": -1.36, "C7": -0.22, "C9": -0.14, "C10": 0.02, "O14": -1.34, "Si15": 2.19}, "work_function_eV": {"clean": 4.92, "with_it": 4.17}, "d_band_centre_of_the_bonded_atoms_when_clean_eV": -2.02, "largest_move_of_a_slab_atom_Å": 0.34, "wavenumbers_cm-1": "440i 84 92 130 138 152 162 180 186 248 260 278 292 317 371 401 423 460 506 538 559 597 639 773 805 852 895 899 902 930 991 995 1022 1073 1112 1172 1303 1346 1348 1399 1409 1420 1429 1458 1851 2148 2165 2917 2923 2987 2995 3017 3028 3042", "structure_Å": "C1 0.00 0.00 2.92; H2 0.44 -0.06 3.93; H3 -0.19 -1.03 2.58; H4 -0.95 0.54 2.99; C5 0.97 0.70 2.02; O6 1.98 -0.07 1.61; C7 0.84 2.05 1.70; H8 0.01 2.54 2.23; C9 2.02 2.98 1.44; C10 2.96 2.99 2.64; H11 3.78 3.70 2.48; H12 2.41 3.29 3.55; H13 3.38 1.99 2.80; O14 1.52 4.35 1.27; Si15 0.16 5.86 2.05; H16 -0.60 4.82 2.80; H17 1.33 6.41 2.80; H18 -0.84 7.05 1.96; Si(s) 2.61 -0.46 0.04; Si(s) -0.08 1.75 -0.37; Si(s) 2.93 2.60 -0.26; Si(s) 1.10 4.93 -0.33; Ni(s) -0.41 6.64 -0.05"}}, "notes": ["SiH3OC(CH3)(CHC(CH3)(O))* is taken as it lands from the gas, with no full bond from its Si to the slab. A form with one may be much lower, and may be the one in which it lands on another face."], "run_times": ["a search for a fragment's poses with the learned potential PET-MAD (108 atoms): 1,615 s on 16 vCPUs (AMD EPYC).", "a search for a step's saddles with the learned potential PET-MAD (108 atoms): 1,377 s on 16 vCPUs (AMD EPYC).", "rev-vdW-DF2 search for a saddle and its ends in our DFT code, with the learned potential PET-MAD choosing the steps, 2 runs (108 atoms): 566 to 904 s each on 16 vCPUs (AMD EPYC).", "rev-vdW-DF2 relaxation of a slab in our DFT code (90 atoms): 40 s on 16 vCPUs (AMD EPYC).", "rev-vdW-DF2 single point on a slab in our DFT code, with a search for lower electronic states, 3 runs (90 to 108 atoms): 27 to 280 s each on 16 vCPUs (AMD EPYC).", "r²SCAN+rVV10 single point on a slab in our DFT code, with a search for lower electronic states, 2 runs (90 to 108 atoms): 126 to 156 s each on 16 vCPUs (AMD EPYC).", "optB88-vdW single point on a slab in our DFT code, with a search for lower electronic states, 2 runs (90 to 108 atoms): 44 to 117 s each on 16 vCPUs (AMD EPYC, Intel Xeon).", "RPBE single point on a slab in our DFT code, with a search for lower electronic states, 2 runs (90 to 108 atoms): 29 to 59 s each on 16 vCPUs (AMD EPYC).", "searches for saddles and their ends with a learned potential, and not DFT (108 atoms): 32 s on one shared H100.", "rev-vdW-DF2 force constants of an adsorbate by finite differences in our DFT code, 3 runs (108 atoms): 654 to 803 s each on 16 vCPUs (AMD EPYC)."]}